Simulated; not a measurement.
{"formula": "InGa3N4", "space_group": "P3m1", "property": "relaxed structure and formation energy", "method": {"name": "r²SCAN", "program": "dft", "known_error": "On compounds other than oxides and halides in our tests, it missed measured formation enthalpies by 0.06 eV per atom and volumes by 1.6% on average. Its competing phases and elements may have used any of our builds. Put on one zero, their energies agreed within 0.13 meV per atom in nine of ten, but about one magnetic run in fifty ended in another state."}, "notes": ["A learned potential took the relaxation's first steps, and DFT finished it. No distortion of lower symmetry was looked for, except any that an order of spins or orbitals brings, so the crystal may be unstable against one.", "The hull is built from a list of measured and predicted phases of these elements, in the same method. Most of those were relaxed by a learned potential and then loosely by DFT, which in a few left the potential's cell as it was.", "A label such as Ga1 counts that element's sites, in the structure's order.", "The formation energy is relative to tetragonal In, α-Ga and N₂ molecules.", "Our list of phases has no other structure of this formula, so none was compared.", "The relaxed crystal is itself among the listed phases, one from the Materials Project."], "structure": {"cell": {"a": 3.267, "c": 10.718}, "sites": [["In", "1a", 0, 0, 0], ["Ga", "1a", 0, 0, 0.4997], ["Ga", "1b", "1/3", "2/3", 0.2605], ["Ga", "1b", "1/3", "2/3", 0.7387], ["N", "1a", 0, 0, 0.2031], ["N", "1a", 0, 0, 0.6814], ["N", "1b", "1/3", "2/3", 0.4422], ["N", "1b", "1/3", "2/3", 0.9181]], "relaxed_in": "r²SCAN", "before_relaxation": {"source": "a calculated one from the Alexandria database", "space_group": "P3m1", "cell": {"a": 3.302, "c": 10.828}, "sites": [["In", "1a", 0, 0, 0], ["Ga", "1a", 0, 0, 0.4999], ["Ga", "1b", "1/3", "2/3", 0.2604], ["Ga", "1b", "1/3", "2/3", 0.7391], ["N", "1a", 0, 0, 0.203], ["N", "1a", 0, 0, 0.6816], ["N", "1b", "1/3", "2/3", 0.4423], ["N", "1b", "1/3", "2/3", 0.9185]]}}, "values": {"formation_energy_eV_per_atom": -0.451, "energy_above_hull_meV_per_atom": 64, "cohesive_energy_eV_per_atom": 4.21, "band_gap_eV": 1.07, "gap_is_direct": true, "least_direct_gap_eV": 1.07, "density_g_per_cm3": 6.37, "volume_Å3_per_atom": 12.38, "magnetic_order": "none", "dimensions_of_bonding": 3, "is_polar": true, "nearest_neighbours_Å": {"Ga–N": 1.92, "In–N": 2.08}, "neighbours": {"In": "4 N (3 at 2.08 and 1 at 2.18 Å) [InN₄ tetrahedron, angles 103 to 115°]", "Ga1, Ga2 and Ga3": "4 N at 1.92 to 1.98 Å [GaN₄ tetrahedron]", "N1": "3 Ga at 1.98 Å and 1 In at 2.18 Å", "N2 and N3": "4 Ga at 1.95 to 1.98 Å", "N4": "1 Ga at 1.92 Å and 3 In at 2.08 Å"}, "shortest_distances_of_other_pairs_Å": {"Ga–Ga": 3.18, "In–In": 3.27, "In–Ga": 3.37}, "lowest_mixture_of_other_formulas": [{"formula": "GaN", "space_group": "P6_3mc", "share_of_atoms": 0.75, "formation_energy_eV_per_atom": -0.653, "structure_is_from": "the Materials Project"}, {"formula": "InN", "space_group": "P6_3mc", "share_of_atoms": 0.25, "formation_energy_eV_per_atom": -0.1, "structure_is_from": "the Materials Project"}], "energy_above_that_mixture_meV_per_atom": 64}, "measured": ["Measured on InGa3N4 (alloy, P63mc): band gap 2.55 eV (film, 105 nm, 295 K, optical transmission)."], "notes_on_the_results": {"notes": ["Through its 4 N, In shares corners with 6 In (In–N–In 103°) and 6 Ga. Through its 4 N, Ga1 shares corners with 12 Ga (Ga–N–Ga 108 to 111°). Through their 4 N, Ga2 and Ga3 each share corners with 3 In and 9 Ga (Ga–N–Ga 108 to 111°).", "No moments survive from a start with parallel spins.", "The band gap is direct, at Γ.", "At its size, the gap in r²SCAN is typically 20 to 40% too narrow, by our tests, and can be under half the real one."]}, "run_times": {"relaxation_and_ground_state": ["The learned potential PET-MAD, first guess at the structure, which DFT may not use (8 atoms): 11 s on 4 vCPUs (AMD EPYC).", "r²SCAN single point, 2 runs (8 atoms): 8 s (144 k-points, spin-polarised) and 8 s (576 k-points) on 4 vCPUs (AMD EPYC).", "r²SCAN relaxation (8 atoms, 144 k-points, 5 steps): 24 s on 4 vCPUs (Intel Xeon).", "r²SCAN single point with band energies, 2 runs (8 atoms, 144 k-points): 5 s (bands at 4 k-points) and 10 s (bands at 95 k-points) on 4 vCPUs (AMD EPYC).", "Together these used 4.4 vCPU-minutes."]}}